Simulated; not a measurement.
{"formula": "CaCuSF", "space_group": "P4/nmm", "property": "point defect", "of": {"defect": "Ca on Cu's site"}, "method": {"name": "HSE06 supercell at one k-point, with the atoms held where r²SCAN left them after a search in PBEsol, and corrected for its size", "program": "VASP 6.6.1, with our DFT code for the band gap and the permittivities, and pydefect 0.10.1 for the correction"}, "notes": ["Charges from +1 to −1 were calculated, in a supercell of 64 atoms whose images lie 10.7 Å apart. There, at one mean-value k-point, away from Γ, VASP relaxed eleven defect structures with PBEsol, and then, with r²SCAN, the best at each charge that the defect held. A relaxation stops, often at its first step in the second functional, once it is predicted to gain under 4 meV more in the first or 8 meV in the second, and that gain is counted. One that runs out of steps may have up to 50 meV left. The size correction (after Kumagai and Oba) uses a static permittivity of 12.2 to 14.8 by axis.", "This Ca has its usual valence at a charge of +1, so at −1 the last electrons may be trapped on the host's atoms beside it. Only the nearest neighbours are listed, so longer bonds may be left out.", "The remaining notes are on the crystal's structure and ground state.", "r²SCAN puts Cu's and Ag's filled d levels too high, so such a compound's gap is typically 0.6 to 1.1 eV too narrow, and can close."], "caution": "Some of these results are doubtful; see the notes after them.", "structure": {"origin_choice": 2, "cell": {"a": 3.784, "c": 8.382}, "sites": [["Ca", "2c", 0.25, 0.25, 0.3402], ["Cu", "2a", 0.75, 0.25, 0], ["S", "2c", 0.25, 0.25, 0.8247], ["F", "2b", 0.75, 0.25, 0.5]], "relaxed_in": "r²SCAN", "starting_structure": "a calculated one, made by putting other elements into a structure from the Materials Project or the Crystallography Open Database and relaxing it with the learned potential PET-OMat"}, "values": {"host_band_gap_eV": 2.9, "stable_charges": null, "transition_levels": [{"charges": "+1/-1", "above_valence_band_eV": null, "below_conduction_band_eV": null}]}, "ground_state": {"method": "r²SCAN", "program": "our DFT code", "energy_above_hull_meV_per_atom": 3, "magnetic_order": "none"}, "notes_on_the_results": {"notes": ["VASP then ran HSE06 on two of the defect's structures and on the perfect cell, with the atoms held. Those are the states that were stable in r²SCAN or might become so, and the hybrid hasn't tested any other charge. The valence-band top is the perfect cell's highest level, moved by r²SCAN's step from its k-point to the true top, and the gap of 2.9 eV is HSE06's by our DFT code.", "As the Fermi level rises through the gap, the defect's charge seems to go from +1 to −1. (+1/−1) isn't settled: at a charge of 0, the search for a trapped electron found only one that has at most a quarter of its orbital on any one atom, and whose depth this method can't give. Such a carrier can still be a small polaron that one atom shares with its neighbours. By r²SCAN or r²SCAN+rVV10, with the self-interaction taken out, most that we examined had over two thirds of their orbital on seven atoms. Whatever that state's energy, the charges +1 and −1 cross 2.57 eV above the valence-band top and 0.33 eV below the conduction-band bottom, so the donor level is at least that deep. The charge of −1 may not be stable at all, since the state at a charge of 0 may lie lower.", "Counting from the valence-band top, the study from r²SCAN's energies, in the same gap, has (+1/−1) unsettled at 2.50 eV. Not all of that study's levels are settled.", "At a charge of +1, it has 4 S at 2.55 Å and 4 Cu at 2.84 to 2.89 Å, where Cu had 4 S at 2.40 Å and 4 Cu at 2.68 Å. At a charge of −1, it has 4 S at 2.53 to 2.68 Å and 5 Cu at 2.72 to 3.02 Å, where Cu had 4 S at 2.40 Å and 4 Cu at 2.68 Å, and lies 0.4 Å off the site.", "HSE06 often makes so wide a gap too narrow, by a few tenths of an eV or, in the widest, by over 2 eV, so levels may lie further from one edge or both than is given, and one just inside the true gap may be missed."], "on_the_method": {"known_error": "This sort of defect wasn't checked systematically, but donors' levels deeper than 0.1 eV were 0.3 eV from measured ones on average, and anion vacancies' 0.5 eV."}}, "run_times": {"this_property": ["Our DFT code, r²SCAN single point (8 atoms, 72 k-points): 7 s on 4 vCPUs (AMD EPYC).", "Our DFT code, HSE06 single point (8 atoms, 72 k-points): 14 s on 16 vCPUs (AMD EPYC).", "Our DFT code, r²SCAN single point with band energies (8 atoms, 144 k-points, bands at 4 k-points): 9 s on 4 vCPUs (AMD EPYC).", "Our DFT code, r²SCAN DFPT Γ-point phonons, permittivity and Born charges with their ground state (8 atoms, 128 k-points, further k-points of its own for the field's response): 27 s on 16 vCPUs (AMD EPYC).", "pydefect, finite-size charge corrections, 16 runs: 1 to 3 s each on 4 vCPUs (AMD EPYC), summing to 29 s.", "Its runs, timed or not, include those on the perfect crystal, and the semilocal search for the defect's structures."]}}